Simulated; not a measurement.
{"material": "WSSe (Se–W–S from the bottom) on MoSSe (Se–Mo–S from the bottom), antiparallel", "series": ["One layer on MoSSe (Se–Mo–S from the bottom), antiparallel, on a common lattice: the upper layer changes", "WSSe (Se–W–S from the bottom) on one layer, antiparallel, on a common lattice: the lower layer changes"], "method": "Plane-wave PAW DFT in VASP, with static nuclei and a dipole correction, for a free-standing stack. It's relaxed in r²SCAN+rVV10 at 380 eV and 12×12 k-points, and again in each of rev-vdW-DF2, optB86b-vdW and LDA, on that method's own lattice. The layers are strained to one lattice, at which their tensions cancel, so there is no moiré. HSE06-D3(BJ) gives single points on the r²SCAN+rVV10 structures, at 350 eV and 9×9 k-points. Levels are generalised Kohn–Sham ones, on the mesh and the lines of symmetry, or for HSE06 on its mesh and at the main method's edges and valleys. Spin–orbit coupling is left out unless it's named, and starts with spin were tried in r²SCAN+rVV10. Each layer's type of structure is assumed, and it may never have been made in that form. The whole upper layer is shifted along the cell's long diagonal, and at each shift only its mean place in the plane is held. Each stacking keeps its symmetry, which in the hollows is threefold. Barriers and stresses are read from a Fourier series through those energies and slopes. Real bilayers switch by moving their walls, so the barrier gives no coercive field. The FFT grids are set by hand, so that compared runs share them, and VASP warns wherever one is under its accurate size.", "definitions": "In the eclipsed stacking the facing anions lie over each other, and the hollow ones are a third and two thirds of the cell's long diagonal from it. A stacking's letters are its planes' sites from the bottom, with capitals for the anions and a space between layers. Two layers are parallel if the sites run the same way from the first plane of each to its second. The binding energy is against the layers alone on the same lattice, per area of one interface, and a spacing is between the facing planes of atoms. The potential's step is the electrostatic potential in the vacuum above less that below, and so is positive where the dipole points up. An electron's vacuum level is that much higher below than above. The polarisation is the dipole per area, which is ε₀ times the step. The moved electrons are those that cross the middle of a gap as the layers are put together.", "known_errors": ["Against measurements, r²SCAN+rVV10's mean absolute error, as a share of their mean, is 16% for the steps of BN's and four dichalcogenides' parallel stacks of 2 to 6 layers (chiefly Wang et al., arXiv:2108.07659, and Cao et al., arXiv:2407.20303; 14 values, mostly too low; 18% in changes between like cases, with 13 of 16 the right way; mark met); 2.8% for a BN bilayer's steps up to 1.7 GPa (arXiv:2609.30491; 5 values, mostly too high; 13% in changes between like cases, with 10 of 10 the right way; mark met); 6% for the splittings at K between the layers of WSe₂ (2 values; 36% in changes between like cases, with 1 of 1 the right way; mark met); 7% for bilayers' shear modes (10 values, mostly too low; 29% in changes between like cases, with 4 of 4 the right way; mark met); 6% for their breathing modes (7 values, mostly too low; 48% in changes between like cases, with 5 of 5 the right way; mark met); 51% for a shear wall's width in WS₂ (Weston et al., arXiv:1911.12664, who don't define it; 1 value, too high; mark missed); 0.3% for hexagonal layers' lattice constants, against their bulk crystals' (11 values, mostly too high; 2.2% in changes between like cases, with 53 of 53 the right way; mark met); 1.6% for the distances between layers' middles, against their bulk crystals' (13 values, mostly too high; 3.4% in changes between like cases, with 67 of 67 the right way; mark met). The marks are our own, and were set beforehand.", "Barriers and binding energies weren't checked against measurements. In an early sample of these bilayers, the bridge's energy differs from the RPA's by 6% (40 cases, and 30% at worst) in r²SCAN+rVV10, and by 77% (40 cases, mostly above, and 124% at worst) in HSE06-D3(BJ). Neither the RPA nor HSE06-D3(BJ) has its own spacings, on which that energy depends steeply.", "The LDA has no long-range dispersion. Its binding energies in an early sample of bilayers differ from r²SCAN+rVV10's by 34% (144 cases, mostly below, and 50% at worst).", "In an early sample, Quantum ESPRESSO differs from VASP by 7% (47 cases, mostly below, and at worst −9.9 against +1.9 mV) in the step, and 11% (56 cases, mostly below, and 18% at worst) in the bridge's energy. Each such percentage is the sum of the differences' sizes over the sum of the values'. A later case can differ by more than the sample's worst.", "A Janus layer's own step differs between the codes through Quantum ESPRESSO's potentials, which were made for PBE. In one MoSSe layer its step is 11% under VASP's with PseudoDojo's and 5% over with SG15's, while harder potentials move VASP's by under 2%.", "Band edges and gaps weren't checked against measurements. These methods' gaps, HSE06's included, are usually under a free layer's quasiparticle gap."], "layers_from_the_bottom": [{"layer": "MoSSe (Se–Mo–S from the bottom)", "structure": "trigonal prismatic (H)", "r²SCAN+rVV10": {"own_lattice_constant_A": 3.236, "strain_percent": 0.02, "size_of_its_own_step_V": 0.741}}, {"layer": "WSSe (Se–W–S from the bottom)", "structure": "trigonal prismatic (H)", "r²SCAN+rVV10": {"own_lattice_constant_A": 3.237, "strain_percent": -0.02, "size_of_its_own_step_V": 0.716}}], "symmetry": "The two hollow stackings aren't related by symmetry, so they can differ in energy, and their dipoles needn't be opposite.", "lattice_constant_A": {"r²SCAN+rVV10": 3.236, "rev-vdW-DF2": 3.231, "optB86b-vdW": 3.229, "LDA": 3.186}, "binding_energy_in_the_lower_hollow_meV_per_A2": {"r²SCAN+rVV10": 22.05, "LDA": 13.62}, "stackings": {"first hollow": {"sites": "AbA BaB", "spacing_A": {"r²SCAN+rVV10": 3.188, "rev-vdW-DF2": 3.1, "optB86b-vdW": 3.113, "LDA": 2.985}, "potential's_step_mV": {"r²SCAN+rVV10": -1346.0, "rev-vdW-DF2": -1334.4, "optB86b-vdW": -1345.1, "LDA": -1263.7, "HSE06-D3(BJ)": -1444.3}, "upward_force_left_on_the_upper_layer_eV_per_A_per_cell": {"HSE06-D3(BJ)": -0.146}, "electrons_moved_up_1e12_per_cm2": {"r²SCAN+rVV10": [-3.37]}, "shear_mode_of_rigid_layers_per_cm": {"r²SCAN+rVV10": 17.4, "rev-vdW-DF2": 18.5, "optB86b-vdW": 18.2, "LDA": 20.8}, "breathing_mode_of_rigid_layers_per_cm": {"r²SCAN+rVV10": 30.8, "rev-vdW-DF2": 32.0, "optB86b-vdW": 31.4, "LDA": 33.0}, "gap_eV": {"r²SCAN+rVV10": 0.737, "rev-vdW-DF2": 0.765, "rev-vdW-DF2 with spin–orbit coupling": 0.604, "optB86b-vdW": 0.777, "LDA": 0.834, "HSE06": 1.064}, "valence_and_conduction_edges_against_the_vacuum_above_eV": {"r²SCAN+rVV10": [-5.918, -5.181], "rev-vdW-DF2": [-5.961, -5.196], "rev-vdW-DF2 with spin–orbit coupling": [-5.808, -5.204], "optB86b-vdW": [-5.925, -5.148], "LDA": [-5.932, -5.098], "HSE06": [-6.144, -5.079]}, "their_places": {"r²SCAN+rVV10": ["Γ, with 14% and 86% on the layers from the bottom", "K, with 100% and 0% on the layers from the bottom"], "rev-vdW-DF2 with spin–orbit coupling": ["K, with 1% and 99% on the layers from the bottom", "K, with 100% and 0% on the layers from the bottom"], "HSE06": ["Γ, with 13% and 87% on the layers from the bottom", "K, with 100% and 0% on the layers from the bottom"]}}, "second hollow": {"sites": "AbA CbC", "energy_over_the_first_hollow_meV_per_cell": {"r²SCAN+rVV10": 18.78, "optB86b-vdW": 20.12, "LDA": 31.89, "HSE06-D3(BJ)": 26.91}, "spacing_A": {"r²SCAN+rVV10": 3.27, "rev-vdW-DF2": 3.179, "optB86b-vdW": 3.197, "LDA": 3.108}, "potential's_step_mV": {"r²SCAN+rVV10": -1332.1, "rev-vdW-DF2": -1316.1, "optB86b-vdW": -1329.1, "LDA": -1248.4, "HSE06-D3(BJ)": -1433.8}, "upward_force_left_on_the_upper_layer_eV_per_A_per_cell": {"HSE06-D3(BJ)": -0.136}, "electrons_moved_up_1e12_per_cm2": {"r²SCAN+rVV10": [-3.78]}, "shear_mode_of_rigid_layers_per_cm": {"r²SCAN+rVV10": 12.5, "rev-vdW-DF2": 13.1, "optB86b-vdW": 12.9, "LDA": 12.6}, "breathing_mode_of_rigid_layers_per_cm": {"r²SCAN+rVV10": 27.2, "rev-vdW-DF2": 27.9, "optB86b-vdW": 27.6, "LDA": 26.0}, "gap_eV": {"r²SCAN+rVV10": 0.761, "rev-vdW-DF2": 0.793, "rev-vdW-DF2 with spin–orbit coupling": 0.595, "optB86b-vdW": 0.805, "LDA": 0.911, "HSE06": 1.088}, "valence_and_conduction_edges_against_the_vacuum_above_eV": {"r²SCAN+rVV10": [-5.931, -5.171], "rev-vdW-DF2": [-5.975, -5.182], "rev-vdW-DF2 with spin–orbit coupling": [-5.787, -5.192], "optB86b-vdW": [-5.94, -5.136], "LDA": [-5.974, -5.063], "HSE06": [-6.159, -5.071]}, "their_places": {"r²SCAN+rVV10": ["Γ, with 14% and 86% on the layers from the bottom", "K, with 100% and 0% on the layers from the bottom"], "rev-vdW-DF2 with spin–orbit coupling": ["K, with 1% and 99% on the layers from the bottom", "K, with 100% and 0% on the layers from the bottom"], "HSE06": ["Γ, with 12% and 88% on the layers from the bottom", "K, with 100% and 0% on the layers from the bottom"]}}, "bridge": {"sites": "midway between the hollows", "energy_over_the_first_hollow_meV_per_cell": {"r²SCAN+rVV10": 21.58, "LDA": 30.46, "HSE06-D3(BJ)": 35.37}, "spacing_A": {"r²SCAN+rVV10": 3.314, "LDA": 3.158}, "potential's_step_mV": {"r²SCAN+rVV10": -1348.6, "LDA": -1272.4, "HSE06-D3(BJ)": -1447.6}, "upward_force_left_on_the_upper_layer_eV_per_A_per_cell": {"HSE06-D3(BJ)": -0.132}}, "eclipsed": {"sites": "AbA AcA", "energy_over_the_first_hollow_meV_per_cell": {"r²SCAN+rVV10": 70.65, "optB86b-vdW": 70.67, "LDA": 72.43, "HSE06-D3(BJ)": 126.84}, "spacing_A": {"r²SCAN+rVV10": 3.76, "rev-vdW-DF2": 3.67, "optB86b-vdW": 3.677, "LDA": 3.67}, "potential's_step_mV": {"r²SCAN+rVV10": -1393.1, "rev-vdW-DF2": -1390.5, "optB86b-vdW": -1402.0, "LDA": -1339.3, "HSE06-D3(BJ)": -1487.0}, "upward_force_left_on_the_upper_layer_eV_per_A_per_cell": {"HSE06-D3(BJ)": -0.111}}}, "sliding_between_the_hollows": {"change_in_the_step_from_the_first_to_the_second_mV": {"r²SCAN+rVV10": 13.8, "rev-vdW-DF2": 18.3, "optB86b-vdW": 16.1, "LDA": 15.2, "HSE06-D3(BJ)": 10.5}, "half_the_change_in_polarisation_pC_per_m": {"r²SCAN+rVV10": 0.061, "rev-vdW-DF2": 0.081, "optB86b-vdW": 0.071, "LDA": 0.068, "HSE06-D3(BJ)": 0.046}, "methods_agree_on_that_change's_sign": "yes", "methods_agree_on_the_lower_hollow": "yes", "barrier_from_the_lower_hollow_meV_per_cell": {"r²SCAN+rVV10": 23.42, "LDA": 34.9}, "barrier_from_the_lower_hollow_meV_per_A2": {"r²SCAN+rVV10": 2.582, "LDA": 3.969}, "barrier_from_the_higher_hollow_meV_per_cell": {"r²SCAN+rVV10": 4.64, "LDA": 3.01}, "largest_shear_stress_out_of_the_lower_hollow_MPa": {"r²SCAN+rVV10": 562.0, "optB86b-vdW": 597.0, "LDA": 816.0}}, "r²SCAN+rVV10_along_the_long_diagonal": {"shift_from_the_eclipsed_stacking_A": [0.0, 0.934, 1.868, 2.335, 2.803, 3.27, 3.737, 4.671], "energy_meV_per_cell": [70.65, 44.94, 0.0, 9.96, 21.58, 22.54, 18.78, 48.76], "spacing_A": [3.76, 3.518, 3.188, 3.248, 3.314, 3.305, 3.27, 3.539], "potential's_step_mV": [-1393.1, -1373.0, -1346.0, -1349.2, -1348.6, -1340.2, -1332.1, -1369.6]}, "r²SCAN+rVV10_structure_in_the_first_hollow": {"cell_A": [[2.8026, -1.6181, 0.0], [2.8026, 1.6181, 0.0], [0.0, 0.0, 24.0]], "fractional_positions": {"Se": "0.0000 0.0000 0.2991; 0.3333 0.3333 0.5661", "Mo": "0.3333 0.3333 0.3697", "S": "0.0000 0.0000 0.4333; 0.3333 0.3333 0.7009", "W": "0.0000 0.0000 0.6371"}}, "run_times": ["r²SCAN+rVV10 relaxation in VASP, 15 runs (3 to 6 atoms): 67 to 439 s each on 8 vCPUs (AMD EPYC, Intel Xeon).", "r²SCAN+rVV10 relaxation in VASP, 6 runs (6 atoms): 187 to 527 s each on 16 vCPUs (AMD EPYC, Intel Xeon).", "r²SCAN+rVV10 single point and bands in VASP, 2 runs (6 atoms): 99 to 179 s each on 16 vCPUs (AMD EPYC).", "r²SCAN+rVV10 single points in VASP, 2 runs (6 atoms): 586 to 604 s each on 8 vCPUs (AMD EPYC, Intel Xeon).", "rev-vdW-DF2 relaxation in VASP, 18 runs (3 to 6 atoms): 28 to 388 s each on 8 vCPUs (AMD EPYC, Intel Xeon).", "rev-vdW-DF2 single point and bands in VASP, 2 runs (6 atoms): 167 s each on 8 vCPUs (AMD EPYC, Intel Xeon).", "rev-vdW-DF2 single point and bands with spin–orbit coupling in VASP, 2 runs (6 atoms): 260 to 340 s each on 16 vCPUs (AMD EPYC).", "rev-vdW-DF2 single points in VASP, 2 runs (6 atoms): 254 to 362 s each on 8 vCPUs (AMD EPYC).", "optB86b-vdW relaxation in VASP, 18 runs (3 to 6 atoms): 32 to 389 s each on 8 vCPUs (AMD EPYC, Intel Xeon).", "optB86b-vdW single point and bands in VASP, 2 runs (6 atoms): 124 to 140 s each on 8 vCPUs (AMD EPYC, Intel Xeon).", "optB86b-vdW single points in VASP, 2 runs (6 atoms): 280 to 359 s each on 8 vCPUs (AMD EPYC).", "LDA relaxation in VASP, 18 runs (3 to 6 atoms): 14 to 437 s each on 8 vCPUs (AMD EPYC, Intel Xeon).", "LDA single point and bands in VASP, 2 runs (6 atoms): 97 to 136 s each on 8 vCPUs (AMD EPYC).", "LDA single points in VASP, 2 runs (6 atoms): 185 to 289 s each on 8 vCPUs (AMD EPYC, Intel Xeon).", "HSE06-D3(BJ) single point in VASP, 4 runs (6 atoms): 1,001 to 2,290 s each on 32 vCPUs (AMD EPYC).", "r²SCAN+rVV10 single points with spin in VASP, 2 runs (6 atoms): 511 to 516 s each on 8 vCPUs (AMD EPYC).", "r²SCAN+rVV10 single points of the layers, together and alone, in VASP, 2 runs (6 atoms): 220 to 226 s each on 8 vCPUs (AMD EPYC)."]}